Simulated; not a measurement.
{"formula": "Rb3AuPb4", "space_group": "Pmmn", "property": "electric field gradients and quadrupole couplings", "method": {"name": "r²SCAN", "program": "dft", "known_error": "These runs use's own PAW data, which differ from the ground state's."}, "notes": ["The gradients are for atoms at rest. Vzz is the tensor's principal value of largest size. A coupling is the size of eQVzz/h, for the isotope's tabulated quadrupole moment Q (Stone, IAEA, INDC(NDS)-0833, 2021). A site's number counts its element's sites in the structure's order.", "Spin–orbit coupling is left out, which can move the gradients at and beside Au and Pb. In our tests it moved some heavy elements' by next to nothing, and Bi's in Bi₂Se₃ by over half.", "We haven't compared a gradient at Pb1 and Pb2 with measurement, so the known error doesn't cover it.", "The remaining notes are on the crystal's structure and ground state.", "Without spin–orbit coupling, the gap in r²SCAN of a compound of Pb, Bi or Po can be far wider than the real one, as it is in PbTe and Bi₂Te₃."], "caution": "Some of these results are doubtful; see the notes after them.", "structure": {"origin_choice": 2, "cell": {"a": 7.182, "b": 13.408, "c": 6.896}, "sites": [["Rb", "2a", 0.25, 0.25, 0.0528], ["Rb", "4e", 0.25, 0.0001, 0.6753], ["Au", "2b", 0.25, 0.75, 0.8159], ["Pb", "4e", 0.25, 0.6292, 0.1674], ["Pb", "4f", 0.5213, 0.25, 0.5351]], "relaxed_in": "r²SCAN", "starting_structure": "a calculated one from the Materials Project"}, "values": {"sites": {"Rb1": {"Vzz_1e21_V_per_m2": 5.55, "asymmetry": 0.87, "isotope": "87Rb", "quadrupole_coupling_size_MHz": 17.9, "highest_NQR_line_MHz": 10.0}, "Rb2": {"Vzz_1e21_V_per_m2": -3.73, "asymmetry": 0.36, "isotope": "87Rb", "quadrupole_coupling_size_MHz": 12.0, "highest_NQR_line_MHz": 6.14}, "Au": {"Vzz_1e21_V_per_m2": -38.1, "asymmetry": 0.12, "Vzz_axis": "along c", "isotope": "197Au", "quadrupole_coupling_size_MHz": 503, "highest_NQR_line_MHz": 252}, "Pb1": {"Vzz_1e21_V_per_m2": 19.5, "asymmetry": 0.04}, "Pb2": {"Vzz_1e21_V_per_m2": 22.1, "asymmetry": 0.54}}}, "ground_state": {"method": "r²SCAN", "program": "dft", "energy_above_hull_meV_per_atom": 0, "magnetic_order": "none"}, "notes_on_the_results": {"notes": ["By Löwdin's projections in the DFT code, Au's d orbitals hold 9.77 electrons, and dxy + dx²−y² − (dxz + dyz)/2 − dz² is +0.09, with z along the axis of Vzz. These counts move charge from anions to cations, so they compare only between sites with like neighbours, and to about 0.03 electron. A positive imbalance makes Vzz more positive, but uneven p orbitals, which aren't counted, often outweigh it.", "The gradient at Au is less sure than the known error says. Those of linear gold(I) were 11 to 38% too small, and those of square-planar gold(III) up to 1.9 mm/s off, most of all where the measured one is near zero.", "Where the asymmetry is near 1, Vzz's sign and axis say little.", "The remaining notes are on the crystal's structure and ground state.", "The crystal's relaxation moved far from the starting structure."]}, "run_times": {"this_property": ["r²SCAN single point with electric field gradients (16 atoms, 64 k-points): 42 s on 4 vCPUs (Intel Xeon).", "r²SCAN single point (16 atoms, 64 k-points): 66 s on 4 vCPUs (AMD EPYC).", "Together these used 7.2 vCPU-minutes."]}}